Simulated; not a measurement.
{"material": "amorphous Zr₆₅Si₁₉La₁₁Hf₅ oxide", "family": "amorphous high-κ oxides", "design": {"base": "Zr", "second": "La", "second_percent": 11, "third": "Hf", "third_percent": 5, "fourth": "Si", "fourth_percent": 19, "nitrogen": 0}, "nominal_atomic_percent": {"Hf": 1.7, "La": 3.74, "O": 66.04, "Si": 6.45, "Zr": 22.07}, "method": "One cell of this glass, which learned potentials quenched from the melt and DFT then relaxed. One cell's values scatter about the glass's. Springs kept the hot anions from pairing. So fast a quench leaves more disorder than a real glass has, and the composition may really crystallise or unmix. VASP then calculated the cells in r²SCAN+rVV10 at one k-point, without spin. A cell counts as relaxed if no force is over 0.15 eV/Å. A learned potential proposes how the ions follow a strain or a field, and directions in which it slides are pinned. That can leave one cell's modulus a fifth too high. The moduli are Voigt's averages, an upper bound. Neighbours are counted within 1.32 times the cation's usual distance to its three nearest anions, and their means are over the cations. The mean bond length averages each kind of bond's median. The formation energy is from the elements' crystals and molecules, whose runs had their own cutoff and k-meshes, with no correction. The electrons' responses are plain r²SCAN's. The spectrum is of independent electrons on a finer mesh, with the empty bands raised by HSE06's shift. Tauc's line is fitted where α is 30,000 to 200,000 per cm, and no gap is given where it ends well below the cells' lowest transitions. The index is at 633 nm, from ε∞ in a finite field, with that spectrum's dispersion.", "check_against_measurements": {"summary": "Against measurements on dense films and bulk glasses of oxides and oxynitrides, this method's mean error, and its root-mean-square error in a change, were: density 1% low and 5% (45 cases); Young's modulus 18% low and 21% (29 cases); index 1% high and 3% (34 cases); dielectric constant κ 3% low and 37% (76 cases); Tauc gap 13% low and 23% (31 cases, and 1 with no value). Over amorphous materials of all sorts, they were 1% high and 2% for 50 bond lengths, and 1% high and 13% for 53 coordination numbers. No formation energy or thermal conductivity was compared.", "properties": {"density": {"bar": "met", "least_change_taken_as_resolved": "12%"}, "Young's modulus": {"bar": "missed, with an error in a change of 21% (23% among films), against a bar of 11% and 64% for predicting no change", "least_change_taken_as_resolved": "26%"}, "refractive index": {"bar": "missed, with an error in a change of 4.1% among films, against a bar of 3.5% and 19% for predicting no change", "least_change_taken_as_resolved": "7%"}, "dielectric constant κ": {"bar": "missed, with an error in a change of 37% (45% among films), against a bar of 15% and 90% for predicting no change", "least_change_taken_as_resolved": "57%"}, "Tauc gap": {"bar": "missed, with an error in a change of 23%, against a bar of 9% and 39% for predicting no change", "least_change_taken_as_resolved": "26%"}, "mean bond length": {"bar": "missed, with an error in a change of 2.7% among films, against a bar of 2% and 22% for predicting no change", "least_change_taken_as_resolved": "4%"}, "mean coordination number": {"bar": "missed, with an error in a change of 13% (15% among films), against a bar of 10% and 69% for predicting no change", "least_change_taken_as_resolved": "17%"}}}, "known_limit": "In the comparison with measurements, five of nine films with much La or Zr had a calculated κ of 1.6 to 1.8 times the measured one, though two of LaLuO₃ had a third too little. So a rise in κ that comes from adding either may not be real.", "atoms_in_the_cell": {"Hf": 2, "La": 4, "O": 66, "Si": 6, "Zr": 22}, "density_g_per_cm3": 5.271, "youngs_modulus_gpa": 111.913, "mean_coordination": 6.088, "mean_bond_length_angstrom": 2.125, "formation_energy_ev_per_atom": -3.56, "static_dielectric_constant": 18.989, "refractive_index": 2.045, "tauc_gap_ev": 5.363, "bulk_modulus_gpa": 88.108, "shear_modulus_gpa": 43.434, "electronic_dielectric_constant": 4.056, "hse06_gap_between_levels_at_gamma_ev": 5.001, "failures": [], "structure_from_the_learned_potential": {"cubic_cell_side_angstrom": 10.953, "positions_angstrom": {"Hf": [[1.255, 9.886, 3.759], [4.105, 2.707, 5.262]], "La": [[5.718, 7.426, 1.236], [0.458, 7.777, 6.455], [6.802, 0.387, 6.415], [0.822, 7.201, 1.079]], "O": [[2.012, 9.862, 5.68], [1.036, 1.252, 0.145], [7.022, 3.084, 0.058], [3.692, 0.569, 0.951], [6.925, 7.35, 6.95], [10.476, 8.836, 10.499], [4.806, 10.536, 7.464], [2.647, 5.648, 1.171], [9.71, 3.617, 3.672], [4.135, 7.479, 5.327], [5.348, 2.467, 6.8], [7.739, 9.25, 5.247], [8.48, 10.43, 0.333], [5.987, 0.854, 10.184], [8.406, 1.591, 5.201], [4.462, 7.994, 8.495], [2.743, 0.232, 3.262], [0.002, 4.714, 5.765], [1.793, 9.663, 0.714], [10.371, 5.425, 0.218], [0.715, 3.294, 2.138], [4.338, 6.577, 2.937], [5.049, 2.142, 2.554], [7.248, 5.877, 0.1], [4.721, 9.056, 3.233], [8.638, 6.989, 9.22], [7.624, 4.753, 8.718], [4.45, 9.141, 0.235], [8.03, 4.481, 2.085], [1.754, 3.791, 9.27], [10.905, 5.998, 8.092], [9.151, 7.129, 5.393], [9.238, 1.787, 1.553], [5.447, 5.232, 7.449], [6.87, 6.383, 4.087], [4.609, 3.303, 9.711], [1.945, 8.656, 8.106], [9.63, 3.098, 10.275], [2.342, 6.736, 9.878], [3.197, 3.19, 0.926], [2.034, 5.337, 3.753], [2.566, 6.25, 7.368], [7.738, 2.133, 8.136], [4.93, 0.819, 4.912], [2.222, 8.159, 3.406], [3.323, 10.564, 9.535], [7.692, 8.555, 2.022], [6.326, 10.887, 1.764], [0.029, 1.968, 5.029], [2.76, 2.821, 3.603], [10.732, 9.061, 2.243], [9.283, 8.747, 7.399], [0.368, 0.517, 2.623], [9.978, 0.494, 9.603], [4.908, 5.979, 10.101], [9.843, 6.626, 2.985], [7.457, 10.46, 8.654], [5.395, 4.536, 1.417], [4.798, 4.432, 4.615], [8.645, 10.597, 3.037], [10.494, 3.303, 7.899], [1.54, 0.985, 7.931], [10.586, 9.319, 4.819], [8.101, 4.454, 5.791], [2.4, 3.399, 6.105], [6.728, 8.403, 9.977]], "Si": [[8.206, 8.131, 6.313], [3.785, 7.849, 3.787], [7.721, 10.161, 1.762], [3.201, 10.164, 0.136], [2.949, 7.393, 8.522], [6.924, 4.527, 0.891]], "Zr": [[10.734, 10.55, 0.628], [0.971, 3.765, 4.252], [2.746, 10.434, 7.455], [9.627, 1.411, 3.547], [6.495, 6.526, 8.961], [4.759, 0.164, 3.063], [0.48, 1.973, 9.253], [8.586, 5.398, 4.048], [5.44, 9.907, 9.314], [3.267, 4.863, 10.4], [1.353, 4.596, 7.431], [6.065, 3.467, 8.329], [5.567, 6.12, 5.596], [9.46, 3.093, 6.141], [8.763, 8.961, 9.43], [5.08, 2.23, 0.55], [2.072, 1.7, 1.914], [9.196, 8.487, 3.597], [3.593, 4.631, 2.678], [9.57, 5.166, 9.32], [8.097, 1.362, 9.965], [9.869, 3.698, 1.32]]}}, "structure_relaxed_by_dft": {"cubic_cell_side_angstrom": 10.929, "positions_angstrom": {"Hf": [[1.243, 9.859, 3.738], [4.072, 2.657, 5.25]], "La": [[5.65, 7.35, 1.237], [0.447, 7.741, 6.4], [6.773, 0.354, 6.397], [0.829, 7.192, 1.078]], "O": [[1.997, 9.865, 5.644], [1.038, 1.251, 0.153], [7.034, 3.066, 0.089], [3.693, 0.59, 0.923], [6.909, 7.328, 6.917], [10.441, 8.858, 10.507], [4.798, 10.483, 7.451], [2.772, 5.726, 1.2], [9.714, 3.586, 3.605], [4.178, 7.543, 5.384], [5.319, 2.434, 6.789], [7.715, 9.23, 5.22], [8.427, 10.42, 0.299], [5.988, 0.898, 10.104], [8.281, 1.607, 5.135], [4.463, 7.956, 8.488], [2.747, 0.202, 3.225], [10.859, 4.703, 5.755], [1.792, 9.66, 0.768], [10.407, 5.391, 0.218], [0.739, 3.305, 2.117], [4.384, 6.515, 3.083], [4.941, 2.177, 2.601], [7.275, 5.861, 0.104], [4.711, 9.019, 3.184], [8.626, 6.978, 9.187], [7.614, 4.735, 8.689], [4.463, 9.14, 0.259], [8.038, 4.447, 2.098], [1.774, 3.778, 9.247], [10.89, 6.004, 8.079], [9.134, 7.109, 5.375], [9.309, 1.713, 1.494], [5.445, 5.213, 7.401], [6.911, 6.386, 4.046], [4.621, 3.292, 9.709], [1.937, 8.617, 8.049], [9.587, 3.091, 10.234], [2.349, 6.713, 9.847], [3.194, 3.214, 0.933], [2.006, 5.3, 3.757], [2.574, 6.207, 7.333], [7.807, 2.158, 8.012], [4.874, 0.763, 4.923], [2.225, 8.114, 3.445], [3.304, 10.512, 9.509], [7.582, 8.577, 2.004], [6.32, 0.093, 1.736], [10.854, 1.965, 5.103], [2.707, 2.786, 3.626], [10.704, 9.057, 2.243], [9.262, 8.73, 7.376], [0.374, 0.546, 2.67], [9.959, 0.506, 9.566], [4.931, 5.928, 10.067], [9.831, 6.628, 2.963], [7.442, 10.438, 8.612], [5.415, 4.538, 1.444], [4.775, 4.383, 4.622], [8.625, 10.573, 2.99], [10.492, 3.317, 7.908], [1.542, 0.977, 7.911], [10.534, 9.306, 4.792], [8.029, 4.429, 5.766], [2.369, 3.367, 6.092], [6.716, 8.381, 9.961]], "Si": [[8.19, 8.111, 6.292], [3.791, 7.837, 3.832], [7.66, 10.179, 1.728], [3.191, 10.142, 0.146], [2.945, 7.363, 8.479], [6.938, 4.517, 0.903]], "Zr": [[10.669, 10.584, 0.675], [0.933, 3.738, 4.265], [2.748, 10.402, 7.424], [9.573, 1.411, 3.563], [6.488, 6.525, 8.923], [4.746, 0.149, 3.063], [0.505, 1.976, 9.234], [8.618, 5.371, 4.049], [5.433, 9.887, 9.302], [3.264, 4.849, 10.39], [1.329, 4.574, 7.401], [6.051, 3.469, 8.282], [5.565, 6.096, 5.527], [9.328, 3.035, 6.227], [8.746, 8.955, 9.415], [5.09, 2.226, 0.556], [2.082, 1.706, 1.912], [9.134, 8.472, 3.567], [3.605, 4.592, 2.712], [9.551, 5.166, 9.301], [8.106, 1.386, 9.905], [9.871, 3.675, 1.307]]}}, "run_times": ["melt and quench on the learned potential PET-MAD-S 1.6 (with VASP's single points, to correct its pressure), 6 runs (98 to 100 atoms): 6,020 to 6,456 s each on 4 vCPUs (AMD EPYC).", "r²SCAN+rVV10 relaxation in VASP, 6 runs (98 to 100 atoms): 497 to 1,499 s each on 16 vCPUs (AMD EPYC, Intel Xeon).", "r²SCAN response to a field in VASP, 4 runs (100 atoms): 2,902 to 3,713 s each on 16 vCPUs (AMD EPYC).", "r²SCAN+rVV10 force constants in VASP, 4 runs (100 atoms): 697 to 1,262 s each on 16 vCPUs (AMD EPYC, Intel Xeon).", "r²SCAN+rVV10 elastic constants in VASP, 6 runs (98 to 100 atoms): 1,297 to 2,314 s each on 16 vCPUs (AMD EPYC).", "HSE06 levels in VASP, 4 runs (100 atoms): 251 to 377 s each on 16 vCPUs (AMD EPYC, Intel Xeon).", "r²SCAN optical spectrum in VASP, 4 runs (100 atoms): 913 to 1,316 s each on 16 vCPUs (AMD EPYC)."]}